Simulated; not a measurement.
{"title": "BH₃(g) → BH₂* + H*, at the two atoms of one dimer (bare Si and bare Si) on Si(001)-2×1, with one Sb atom just under the site", "sort": "dissociative adsorption", "process": "epitaxy on Si from the vapour, or its doping, pretreatment or contamination", "equation": "BH₃(g) → BH₂* + H*", "surface": "Si(001)-2×1, with one Sb atom just under the site: rows of dimers, eight to a cell. It is clean. The site is the two atoms of one dimer (Si and Si), which are bare. In the equation, * marks a group on the surface.", "molecules": ["borane"], "series": [{"series": "dissociative adsorption, as a guest atom changes (reaction: BH₃(g) → BH₂* + H*; crystal: Si; face: (001)-2×1; cover of the other sites: none; at the two atoms of one dimer (bare Si and bare Si))", "what_changes": "a guest atom", "here": "with one Sb atom just under the site"}, {"series": "dissociative adsorption, as the reaction changes (crystal: Si; face: (001)-2×1; cover of the other sites: none; a guest atom: with one Sb atom just under the site; at the two atoms of one dimer (bare Si and bare Si))", "what_changes": "the reaction", "here": "BH₃(g) → BH₂* + H*"}], "method": {"slab": "The slab has 7 atomic layers, and was built at the bulk's r²SCAN+rVV10 lattice constants. Its lowest two layers are held, as is the underside's ending of H. The top's reconstruction and cover were chosen, and weren't tested against others. For this record DFT relaxed all but the 64 held atoms of the slab's 144 (Si₁₁₁SbH₃₂), in a periodic cell of 15.37 by 15.37 Å at 90° (2.36 nm²) that is 25 Å high.", "dft": "Plane-wave PAW DFT in our DFT code, with a cutoff of 510 eV (around which the plane waves fade out), the single k-point (0.25, 0.25), Gaussian smearing of 0.02 eV and a dipole correction. Each gas is one molecule in a box, at the same cutoff. Structures were converged on r²SCAN+rVV10's own forces, to 0.03 eV/Å unless a doubt says otherwise, by our optimiser, in which a learned potential only chooses the next point. Each energy is then a single point with a search for lower electronic states, magnetic ones included. The values in HSE06-D3(BJ), rev-vdW-DF2 and RPBE are such single points on r²SCAN+rVV10's structures, and not those methods' own minima or saddles. RPBE has no dispersion term, so can put a state that dispersion binds, as it does a large adsorbed molecule, far too high.", "search": "Paths were searched with the potential PET-MAD (PET-MAD-S 1.6, learned from r²SCAN without spin), with D3(BJ) added. From 2 choices of reacting atoms it relaxed 214 poses with the bonds half made, tried to climb from 24 of them to saddles, and drove the bonds from 20 other starts, and found 18 paths, repeats included. Some of those tries were on this slab with its other bare atoms of group IV capped by H, since the potential can let them catch the fragments. A saddle from there was only a first guess on the bare slab. 3 of the lowest paths were then tried in DFT. The record gives one that runs downhill from the gas if there is one, and otherwise the lowest, preferring those without side reactions. Each saddle has a negative curvature in DFT, and was followed down on both sides. A lower path, or another reaction altogether, may exist. Any barrier between the gas and the path's start wasn't searched for in DFT. For the product and adsorbed gas, DFT also began from a like step's form, with this step's elements put in and relaxed on a learned potential.", "zero_point_terms": "They are harmonic, from the vibrations of 10 atoms at and around the reacting bonds, with all the others held. Each is for r²SCAN+rVV10's own states, and needn't suit a method whose value is between others.", "warnings": "The optimiser's points go through the program's interface for dynamics, which can warn of a trajectory's energy whenever the search jumps to an unrelated structure. A real change of electronic state at a given structure shows against its single point, and is then listed as a doubt."}, "known_errors": ["This sort of step missed our check against measurements. Against 3 measured activation energies of hydrides' and HCl's sticking on Si(001) and Ge(001), with zero-point terms added and the lowest of our mechanisms for each, r²SCAN+rVV10 was off by 0.33 eV on average (98% of their mean size), and too low in each. On the same structures the error was 0.26 eV (77%) in HSE06-D3(BJ), 0.21 eV (62%) in rev-vdW-DF2, 0.19 eV (57%) in RPBE. An apparent activation energy of sticking is only a rough measure of the saddle's energy from the gas.", "In 94 random steps of this kind, a second search with two to four times the tries found a path more than 0.1 eV lower, or one with no barrier, in 6, where barriers averaged 1.0 eV. Six slower ones hadn't ended, and neither search can find a mechanism that wasn't among its routes.", "On our structures, mostly of non-metals, VASP's single points repeated 133 of r²SCAN+rVV10's barriers to 0.008 eV on average (1% of their mean size), and 159 reaction energies to 0.012 eV (1%). A finer k-mesh moved such values by under 0.01 eV on average (under 1%), and by 0.17 eV at most.", "Energies are electronic ones, extrapolated to no smearing, with no zero-point, thermal or entropy terms and no spin–orbit coupling. They hold for this slab and coverage, and the slab's size wasn't varied for this case."], "doubts": ["Some of these results are doubtful; see the notes after them."], "reacting_bonds": {"site_and_mechanism": "BH₂ goes to a surface Si atom and H to the other", "bonds_to_form": ["B145–Si11", "H146–Si12"], "bonds_to_break": ["B145–H146"]}, "outcome": "One saddle was found on the path.", "values": [{"quantity": "barrier", "definition": "The energy of the saddle less that of the path's start.", "eV": {"r²SCAN+rVV10": 0.09, "HSE06-D3(BJ)": 0.1, "rev-vdW-DF2": 0.08, "RPBE": 0.09}, "agreement": "The slab's 3 methods with dispersion span 0.02 eV.", "zero_point_term_to_add_eV": {"r²SCAN+rVV10": -0.05}}, {"quantity": "saddle's energy from the gas", "definition": "The energy of the saddle less that of the reactants apart. It's negative where the saddle lies below the gas's level.", "eV": {"r²SCAN+rVV10": -1.95, "HSE06-D3(BJ)": -1.92, "rev-vdW-DF2": -1.66, "RPBE": -1.37}, "agreement": "The slab's 3 methods with dispersion agree on the sign, and span 0.29 eV, or 15% of r²SCAN+rVV10's value. RPBE, without dispersion, has the same sign as r²SCAN+rVV10.", "zero_point_term_to_add_eV": {"r²SCAN+rVV10": 0.06}}, {"quantity": "reverse barrier", "definition": "The energy of the saddle less that of the path's end.", "eV": {"r²SCAN+rVV10": 0.02, "HSE06-D3(BJ)": 0.01, "rev-vdW-DF2": 0.03, "RPBE": 0.03}, "agreement": "The slab's 3 methods with dispersion span 0.02 eV.", "zero_point_term_to_add_eV": {"r²SCAN+rVV10": -0.01}}, {"quantity": "adsorption energy", "definition": "The energy of the path's start less that of the reactants apart. It's negative where the gas binds. In that state Si11–B145 formed already, though none of the step's bonds has parted. Only places near the reacting sites were searched.", "eV": {"r²SCAN+rVV10": -2.04, "HSE06-D3(BJ)": -2.02, "rev-vdW-DF2": -1.74, "RPBE": -1.46}, "agreement": "The slab's 3 methods with dispersion agree on the sign, and span 0.30 eV, or 15% of r²SCAN+rVV10's value. RPBE, without dispersion, has the same sign as r²SCAN+rVV10.", "zero_point_term_to_add_eV": {"r²SCAN+rVV10": 0.11}}, {"quantity": "reaction energy", "definition": "The energy of the path's end less that of the reactants apart. It's negative where the step releases energy. The product is the minimum in which this path ends, and may not be the lowest.", "eV": {"r²SCAN+rVV10": -1.97, "HSE06-D3(BJ)": -1.93, "rev-vdW-DF2": -1.68, "RPBE": -1.4}, "agreement": "The slab's 3 methods with dispersion agree on the sign, and span 0.29 eV, or 15% of r²SCAN+rVV10's value. RPBE, without dispersion, has the same sign as r²SCAN+rVV10.", "zero_point_term_to_add_eV": {"r²SCAN+rVV10": 0.07}}, {"quantity": "reaction energy to the lowest product found", "definition": "The same equation's energy, to the lowest product found, which DFT relaxed from a form that this or a like step had reached. This case's series take this value. Its route or site, before it relaxed: BH₂ goes to a surface Si atom and H to the other. In it Si11 is bonded to H146, Si27, Si12 and Sb23; Si12 is bonded to B145, Si11, Si24 and Si28; B145 is bonded to H148, H147, Si12, Si28 and Si16; H146 is bonded to Si11.", "eV": {"r²SCAN+rVV10": -2.52, "HSE06-D3(BJ)": -2.44, "rev-vdW-DF2": -2.2, "RPBE": -1.85}, "agreement": "The slab's 3 methods with dispersion agree on the sign, and span 0.32 eV, or 13% of r²SCAN+rVV10's value. RPBE, without dispersion, has the same sign as r²SCAN+rVV10."}], "notes": ["No rate is given, since the barrier or the vibrations that were calculated don't support one.", "HSE06-D3(BJ)'s values are less sure, since the program warned of the surface before the step, the path's start, the saddle and the path's end (dispersion reference change, gap may close)."], "states": {"about": "All of these are r²SCAN+rVV10's, unless a key names another method. An atom's number is its place in the cell, and a bonded neighbour is any atom within about 1.3 times the sum of the covalent radii, which at a saddle can be a mere contact. Energies count from the surface before the step, with any arriving gas far away. An imaginary wavenumber is from DFT's curvature along a direction that the optimiser's model gave, so its size is a lower limit. Stiff vibrations are the harmonic ones above 1300 cm⁻¹, of the atoms around the reacting bonds alone. Bader's charges are left out where their basins were doubtful, and on a slab with covalent bonds between like atoms, where their signs can mislead. Löwdin's are on another scale, and are too positive by the electrons that their orbitals miss, as their mean shows. Atoms' moments are Hirshfeld's. A slab's gap and edges are those of the whole thin slab at its k-points, surface states and underside included, so they aren't the material's own. Those points omit Γ, so they can overstate even the slab's gap, and serve only to compare states. Where a molecule has no bound empty level, its LUMO is a state of its box. The dipole is the whole cell's, and is positive where its positive end is on top.", "in_order": [{"state": "the surface before the step", "is": "a minimum", "bonded_neighbours_Å": {"Si11": "Si12 2.37, Si27 2.41, Sb23 2.64", "Si12": "Si28 2.31, Si24 2.33, Si11 2.37"}, "loewdin_charges_e": {"Si11": -0.12, "Si12": 0.15, "mean of all atoms": 0.04}, "moments_muB": {"cell": 1.0, "Si12": 0.24, "Si7": 0.13}, "gap_eV": {"r²SCAN+rVV10": 0.2, "HSE06-D3(BJ)": 0.33}, "band_edges_from_the_vacuum_eV": {"r²SCAN+rVV10": {"highest_filled": -4.92, "lowest_empty": -4.73}, "HSE06-D3(BJ)": {"highest_filled": -4.87, "lowest_empty": -4.54}}, "dipole_e_Å": -0.36}, {"state": "the arriving gas", "is": "a molecule of BH₃", "lengths_Å": {"B145–H146": 1.19}, "stiff_vibrations_per_cm": [2560, 2691, 2692], "bonded_neighbours_Å": {"B145": "H147 1.19, H148 1.19, H146 1.19", "H146": "B145 1.19"}, "loewdin_charges_e": {"B145": 0.02, "H146": 0.06, "mean of all atoms": 0.05}, "homo_lumo_gap_eV": {"r²SCAN+rVV10": 6.27, "HSE06-D3(BJ)": 7.17}}, {"state": "the path's start", "is": "a minimum", "energy_eV": -2.04, "lengths_Å": {"B145–Si11": 2.02, "H146–Si12": 1.61, "B145–H146": 1.42}, "stiff_vibrations_per_cm": [1340, 1699, 2535, 2630], "bonded_neighbours_Å": {"Si11": "B145 2.02, Si27 2.33, Si12 2.36, Sb23 2.56", "Si12": "H146 1.61, B145 2.30, Si28 2.35, Si24 2.36, Si11 2.36", "B145": "H148 1.20, H147 1.20, H146 1.42, Si11 2.02, Si12 2.30", "H146": "B145 1.42, Si12 1.61"}, "loewdin_charges_e": {"Si11": 0.14, "Si12": 0.29, "B145": -0.47, "H146": 0.09, "mean of all atoms": 0.04}, "moments_muB": {"cell": 1.0, "Si7": 0.57}, "gap_eV": {"r²SCAN+rVV10": 0.47, "HSE06-D3(BJ)": 0.82}, "dipole_e_Å": -0.45, "other_bonds_since_the_reactants": "Si12–B145 formed"}, {"state": "the saddle", "is": "a saddle", "energy_eV": -1.95, "lengths_Å": {"B145–Si11": 1.96, "H146–Si12": 1.52, "B145–H146": 1.97}, "angles_deg": {"H146–B145–Si11": 101, "B145–H146–Si12": 92}, "imaginary_wavenumber_per_cm": 250, "stiff_vibrations_per_cm": [2024, 2569, 2669], "bonded_neighbours_Å": {"Si11": "B145 1.96, Si27 2.34, Si12 2.42, Sb23 2.56", "Si12": "H146 1.52, Si28 2.35, Si24 2.36, Si11 2.42, B145 2.52", "B145": "H148 1.19, H147 1.19, Si11 1.96, Si12 2.52", "H146": "Si12 1.52"}, "loewdin_charges_e": {"Si11": 0.18, "Si12": 0.2, "B145": -0.33, "H146": 0.02, "mean of all atoms": 0.04}, "moments_muB": {"cell": 1.0, "Si7": 0.57}, "gap_eV": {"r²SCAN+rVV10": 0.45, "HSE06-D3(BJ)": 0.8}, "dipole_e_Å": -0.41}, {"state": "the path's end", "is": "a minimum", "energy_eV": -1.97, "lengths_Å": {"B145–Si11": 1.94, "H146–Si12": 1.5, "B145–H146": 2.52}, "stiff_vibrations_per_cm": [2129, 2574, 2673], "bonded_neighbours_Å": {"Si11": "B145 1.94, Si27 2.34, Si12 2.46, Sb23 2.57", "Si12": "H146 1.50, Si28 2.36, Si24 2.37, Si11 2.46", "B145": "H148 1.19, H147 1.19, Si11 1.94", "H146": "Si12 1.50"}, "loewdin_charges_e": {"Si11": 0.19, "Si12": 0.18, "B145": -0.26, "H146": -0.02, "mean of all atoms": 0.04}, "moments_muB": {"cell": 1.0, "Si7": 0.57}, "gap_eV": {"r²SCAN+rVV10": 0.44, "HSE06-D3(BJ)": 0.79}, "dipole_e_Å": -0.39}]}, "structures": {"about": "Positions in Å of the reacting groups and the atoms that hold them, with the vacuum along +z. The slab is periodic in its plane, so two bonded atoms may be printed a cell apart. The minima and saddles are r²SCAN+rVV10's.", "the path's start": "Si11 8.44 7.84 15.11; Si12 10.78 7.70 14.75; Sb23 7.77 5.70 13.90; Si24 11.42 5.62 13.84; Si27 7.82 9.64 13.76; Si28 11.42 9.74 13.80; B145 9.63 7.74 16.75; H146 10.99 7.70 16.35; H147 9.59 6.68 17.30; H148 9.69 8.76 17.37", "the saddle": "Si11 8.47 7.85 15.09; Si12 10.88 7.70 14.88; Sb23 7.77 5.70 13.89; Si24 11.42 5.65 13.84; Si27 7.82 9.64 13.75; Si28 11.42 9.71 13.80; B145 9.32 7.75 16.86; H146 11.22 7.70 16.36; H147 9.44 6.68 17.37; H148 9.55 8.77 17.45", "the path's end": "Si11 8.47 7.85 15.10; Si12 10.92 7.70 14.94; Sb23 7.77 5.70 13.89; Si24 11.41 5.67 13.84; Si27 7.82 9.64 13.74; Si28 11.42 9.69 13.80; B145 9.01 7.77 16.96; H146 11.45 7.71 16.34; H147 9.18 6.70 17.47; H148 9.28 8.78 17.54"}, "notes_on_the_results": {"doubts": ["Off the path, the search met a minimum at -2.18 eV in r²SCAN+rVV10, in which bonds have already changed (B145–H146 parted). So there may be an easier way, and no value counts from it.", "The program warned of the lowest product in HSE06-D3(BJ) (dispersion reference change).", "One of the potential's lowest adsorbed complexes reacted as DFT relaxed it, by this step or another, so there may be a way with no barrier, or a deeper well before the saddle."]}, "run_times": ["relaxations with the learned potential PET-MAD and D3(BJ) (144 atoms): 49 s on 8 vCPUs (Intel Xeon).", "r²SCAN+rVV10 relaxation in our DFT code, with the learned potential PET-MAD choosing the steps, 13 runs (144 to 148 atoms): 283 to 880 s each on 16 vCPUs (AMD EPYC, Intel Xeon 6975P-C).", "r²SCAN+rVV10 single point in our DFT code, with a search for lower electronic states, 19 runs (144 to 148 atoms): 194 to 1,277 s each on 16 vCPUs (AMD EPYC, AMD EPYC 9755, Intel Xeon, Intel Xeon 6975P-C).", "search for the step's paths with the learned potential PET-MAD and D3(BJ), 2 runs (148 to 162 atoms): 1,813 to 2,831 s each on 16 vCPUs (Intel Xeon).", "r²SCAN+rVV10 relaxation of a molecule in our DFT code, with the learned potential PET-MAD choosing the steps (4 atoms): 18 s on 8 vCPUs (AMD EPYC).", "r²SCAN+rVV10 single point of a molecule in our DFT code, with a search for lower electronic states (4 atoms): 20 s on 8 vCPUs (AMD EPYC).", "r²SCAN+rVV10 search for saddles and their ends in our DFT code, with the learned potential PET-MAD choosing the steps, 2 runs (148 atoms): 1,741 to 1,945 s each on 16 vCPUs (AMD EPYC, AMD EPYC 9755).", "search for the lowest product with the learned potential PET-MAD and D3(BJ) (148 atoms): 566 s on 16 vCPUs (AMD EPYC).", "rev-vdW-DF2 single point in our DFT code, with a search for lower electronic states, 2 runs (144 to 148 atoms): 187 to 297 s each on 16 vCPUs (AMD EPYC, AMD EPYC 9755).", "RPBE single point in our DFT code, with a search for lower electronic states, 2 runs (144 to 148 atoms): 153 to 234 s each on 16 vCPUs (AMD EPYC, AMD EPYC 9755).", "HSE06-D3(BJ) single point in our DFT code, with a search for lower electronic states (148 atoms): 21 s on one H100.", "rev-vdW-DF2 single point of a molecule in our DFT code, with a search for lower electronic states (4 atoms): 9 s on 8 vCPUs (AMD EPYC).", "RPBE single point of a molecule in our DFT code, with a search for lower electronic states (4 atoms): 6 s on 8 vCPUs (AMD EPYC).", "HSE06-D3(BJ) single point of a molecule in our DFT code, with a search for lower electronic states (4 atoms): 12 s on 8 vCPUs (AMD EPYC).", "HSE06-D3(BJ) single point in our DFT code, with a search for lower electronic states (144 atoms): 25 s on one H200.", "rev-vdW-DF2 single points on 4 structures in our DFT code, with a search for lower electronic states (148 atoms): 1,023 s on 16 vCPUs (AMD EPYC 9755).", "RPBE single points on 4 structures in our DFT code, with a search for lower electronic states (148 atoms): 883 s on 16 vCPUs (AMD EPYC 9755).", "HSE06-D3(BJ) single points on 4 structures in our DFT code, with a search for lower electronic states (148 atoms): 85 s on one H100.", "r²SCAN+rVV10 force constants by finite differences in our DFT code, 8 runs (144 to 148 atoms): 1,230 to 3,770 s each on 16 vCPUs (AMD EPYC, AMD EPYC 9755).", "r²SCAN+rVV10 force constants by finite differences in our DFT code (4 atoms): 39 s on 8 vCPUs (AMD EPYC).", "search for paths from the adsorbed complex with the learned potential PET-MAD and D3(BJ) (148 atoms): 2,438 s on 8 vCPUs (AMD EPYC 9755).", "r²SCAN+rVV10 search for a saddle in our DFT code, with the learned potential PET-MAD choosing the steps (148 atoms): 991 s on 16 vCPUs (AMD EPYC 9755).", "rev-vdW-DF2 single points on 3 structures in our DFT code, with a search for lower electronic states (148 atoms): 574 s on 16 vCPUs (Intel Xeon 6975P-C).", "RPBE single points on 3 structures in our DFT code, with a search for lower electronic states (148 atoms): 659 s on 16 vCPUs (AMD EPYC 9755).", "HSE06-D3(BJ) single points on 3 structures in our DFT code, with a search for lower electronic states (148 atoms): 85 s on one H100."]}